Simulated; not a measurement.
{"formula": "CeZrV2O6", "space_group": "R3", "property": "effective masses", "method": {"name": "r²SCAN+U without spin–orbit coupling or phonons, as the bare bands' conductivity masses, averaged over each edge's carriers at 300 K", "program": "The DFT code and BoltzTraP2 26.3.1"}, "notes": ["A carrier's mass is the harmonic mean over directions.", "The distance to the next band is the least at one k-point, among the states within 0.1 eV of the edge.", "The moments are held in their order, which a real crystal may have lost at 300 K. Another order, even of nearly the same energy, can halve or double a heavy mass.", "Values are capped at 50 mₑ. A heavier mass is only rough, and the interpolation's noise can make it far too light.", "These masses can depend strongly on the U, and with the same U two codes differed by a quarter in one of our tests. Real carriers in such a crystal may hop as small polarons, which are left out.", "The remaining notes are on the crystal's structure and ground state.", "In our tests on oxides, the gap in r²SCAN with a U missed measured ones by 0.5 eV on average, and was about as often too wide as too narrow.", "r²SCAN+U can choose the wrong magnetic order, or give one to a crystal that really has none."], "caution": "Some of these results are doubtful; see the notes after them.", "structure": {"cell": {"a": 5.428, "c": 14.36}, "sites": [["Ce", "3a", 0, 0, 0], ["Zr", "3a", 0, 0, 0.4813], ["V", "3a", 0, 0, 0.2732], ["V", "3a", 0, 0, 0.7781], ["O", "9b", 0.0148, 0.3133, 0.8654], ["O", "9b", 0.0188, 0.5982, 0.0414]], "relaxed_in": "r²SCAN+U (U = 1 eV on Ce and 1 eV on V)", "starting_structure": "a calculated one from the Alexandria database"}, "values": {"electron_mass_mₑ": "over 50", "electron_masses_by_direction_mₑ": {"in the ab plane": "over 50", "along c": "over 50"}, "electron_density_of_states_mass_mₑ": 34, "effective_density_of_conduction_states_at_300_K_per_cm3": 4.9e+21, "distance_to_the_next_conduction_band_of_its_spin_eV": 0.9, "hole_mass_mₑ": "over 50", "hole_masses_by_direction_mₑ": {"in the ab plane": "over 50", "along c": "over 50"}, "hole_density_of_states_mass_mₑ": 34, "effective_density_of_valence_states_at_300_K_per_cm3": 5e+21, "distance_to_the_next_valence_band_of_its_spin_eV": 0.3}, "ground_state": {"method": "r²SCAN+U", "program": "dft", "energy_above_hull_meV_per_atom": 66, "magnetic_order": "antiferromagnetic"}, "notes_on_the_results": {"notes": ["Electrons: 130 mₑ in the ab plane and 510 along c, with a harmonic mean of 170. Their density-of-states mass, with all bands and valleys, is 33.8 mₑ. At the edge's own wavevector, the next band of its spin lies 0.98 eV higher. Among the states within 0.1 eV of the edge, that vertical distance falls to about 0.90 eV.", "Holes: 78 mₑ in the ab plane and 11000 along c, with a harmonic mean of 120. Their density-of-states mass, with all bands and valleys, is 34.1 mₑ. At the edge's own wavevector, the next band of its spin lies 0.37 eV lower. Among the states within 0.1 eV of the edge, that vertical distance falls to about 0.30 eV.", "HSE06 puts a band edge in another valley, so the masses may differ from these.", "The gap of these bands, 0.61 eV, is well under HSE06's, 2.00, but HSE06 can overstate the gaps of such compounds, so either may be the nearer.", "The conduction band may be cerium's 4f, which r²SCAN misplaces.", "The magnetic cell is twice as large as the crystal's primitive cell. That folds the bands, so the next band can be the same one, brought from another wavevector.", "The remaining notes are on the crystal's structure and ground state.", "Against the structure on which the magnetic orders were first compared, the lowest one's relaxation shifts atoms by up to 0.11 Å."], "on_the_method": {"known_error": "We have no test on magnets or on bands as narrow as its electrons' and holes', whose masses depend strongly on the functional and the U, and whose real carriers often hop as small polarons."}}, "run_times": {"this_property": ["r²SCAN+U single point with band energies, 4 runs (20 atoms, 196 k-points, spin-polarised): from 48 s (bands at 46 k-points) to 3.5 min (bands at 320 k-points) on 16 vCPUs (Intel Xeon), summing to 8.8 min.", "BoltzTraP2, band interpolation and Boltzmann transport (20 atoms, 10 bands, 46 irreducible k-points): 5 s on 4 vCPUs (AMD EPYC).", "Together these used 2.3 vCPU-hours."]}}